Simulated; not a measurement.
{"formula": "K4GeSe4", "space_group": "P-43n", "property": "point defect", "of": {"defect": "Al on Ge's site", "site": ["Ge", "6c", 0.25, 0.5, 0]}, "method": {"name": "r²SCAN+rVV10 supercell at one k-point, searched from several starting structures in PBEsol, corrected for its size, and set against HSE06's band edges", "program": "VASP 6.6.1, with our DFT code for the band edges and the permittivity, and pydefect 0.10.1 for the correction", "known_error": "Twenty-four acceptors' levels were 0.26 eV from measured ones on average, and mostly too deep; formation energies were 0.5 eV off for Schottky and Frenkel pairs, nearly all in halides, and a like calculation of neutral oxygen vacancies was 0.8 eV off."}, "notes": ["The remaining notes are on the crystal's structure and ground state.", "The gap in r²SCAN+rVV10 is typically 20 to 30% too narrow, by our tests."], "caution": "Some of these results are doubtful; see the notes after them.", "values": {"host_band_gap_eV": 3.23, "stable_charges": [1, 0, -1], "transition_levels": [{"charges": "+1/0", "above_valence_band_eV": 0.51, "below_conduction_band_eV": 2.72}, {"charges": "0/-1", "above_valence_band_eV": 0.98, "below_conduction_band_eV": 2.25}], "formation_energy_with_fermi_level_at_valence_band_top_eV": {"+1": 0.2, "0": 0.71, "-1": 1.69}, "formation_energy_with_fermi_level_in_mid_gap_eV": 0.07, "growth_for_these_energies": {"favours_the_defect": "most", "chemical_potentials_from_elements_at_0_K_eV": {"Al": -3.06, "Ge": -1.83}, "in_equilibrium_with": ["solid K₂Se₃ from the Materials Project", "solid K₅AlSe₄ (structure by analogy)", "solid K₃AlSe₃ from the Materials Project"]}, "unpaired_electrons": {"+1": 0, "0": 1, "-1": 0}, "capture_of_a_carrier": {"charge_before": 0, "captures": "electron", "zero_phonon_line_eV": 2.25, "relaxation_energy_eV": 0.92, "mean_phonon_energy_meV": 21, "huang_rhys_factor": 42.8, "classical_barrier_to_nonradiative_capture_eV": 0.49, "emission_peak_if_radiative_eV": 1.34, "emission_width_at_300_K_eV": 0.53}}, "structure": {"cell": {"a": 13.19}, "sites": [["K", "8e", 0.1498, 0.1498, 0.1498], ["K", "24i", 0.089, 0.3507, 0.8677], ["Ge", "2a", 0, 0, 0], ["Ge", "6c", 0.25, 0.5, 0], ["Se", "8e", 0.3969, 0.3969, 0.3969], ["Se", "24i", 0.0984, 0.3472, 0.614]], "relaxed_in": "r²SCAN+rVV10", "starting_structure": "a calculated one from the Materials Project"}, "ground_state": {"method": "r²SCAN+rVV10", "program": "our DFT code", "energy_above_hull_meV_per_atom": 0, "magnetic_order": "none"}, "notes_on_the_results": {"notes": ["Charges from +1 to −1 were calculated, in a supercell of 72 atoms whose images lie 13.2 Å apart. There, at one mean-value k-point, away from Γ, VASP relaxed ten defect structures with PBEsol, and then, with r²SCAN+rVV10, the best at each charge that the defect held. A relaxation stops, often at its first step in the second functional, once it is predicted to gain under 4 meV more in the first or 8 meV in the second, and that gain is counted. One that runs out of steps may have up to 50 meV left. The size correction (after Kumagai and Oba) uses a static permittivity of 6.6. Of two sites it is on the one that is lowest at a charge of −1, by 0.05 eV in PBEsol. Its other charges were started only there, and on another site its levels may differ.", "Aligned by the mean electrostatic potential, HSE06's valence-band top lies 0.35 eV below r²SCAN+rVV10's, and its conduction-band bottom 0.26 eV above r²SCAN+rVV10's, whose gap is 2.62 eV with the supercell's settings. Unless it is said below, a deep level stays put while those edges move, so its depth changes by that edge's shift.", "At a charge of −1, it has 4 Se at 2.40 Å, where Ge had 4 Se at 2.36 Å. At a charge of 0, with one unpaired electron and 90% of the atoms' spin on two Se, it has 4 Se at 2.34 to 2.40 Å, where Ge had 4 Se at 2.36 Å. At a charge of +1, it has 4 Se at 2.28 to 2.45 Å, where Ge had 4 Se at 2.36 Å, and lies 0.3 Å off the site, and 2 Se atoms have moved 0.7 to 0.9 Å off their sites, and two Se have formed a bond of 2.44 Å.", "At a charge of 0 the defect can capture an electron from the conduction-band bottom, which frees 2.25 eV. The atoms then move, by 5.8 amu^½ Å in mass-weighted distance, and give 0.92 eV to phonons, so the emission peaks at 1.34 eV. Of that relaxation, 0.17 eV is the correction for the cell's size, mostly for the ions' polarisation beyond it. The motion and its forces are only those within the cell. By the forces that set off that motion, the phonons' mean energy is 21 meV, and so the Huang–Rhys factor is 43. That makes the band 0.33 eV wide at half its height in the cold, and 0.53 eV at 300 K. The two states' parabolas cross 0.49 eV up, which is the classical barrier to capture without light. Any error in HSE06's gap passes into these energies. Stiff modes rule the phonons' mean energy, so the Huang–Rhys factor is a lower bound. The electron is taken from its band's edge, though by this method it first traps itself in this crystal, by 0.49 eV, which would lower the zero-phonon line by as much. In our tests in GaN, this method's emission peaks were 0.15 to 0.9 eV too low.", "With the Fermi level less than 1.54 eV below the conduction-band bottom its energy is below zero, so it would form until it had pushed the Fermi level back.", "By this method, the last hole at a charge of +1 is bound hardly more deeply, if at all, than one that traps itself in the perfect crystal, which gains 0.50 eV with its self-interaction avoided. So it may belong or pass to the host, and that charge may not be stable. This Al has no valence electron left to give once the defect's charge is −1, so at +1 the further holes are on the host's atoms. Only the nearest neighbours are listed, so longer bonds may be left out. HSE06 often makes so wide a gap too narrow, by a few tenths of an eV or, in the widest, by over 2 eV, so levels may lie further from one edge or both than is given, and one just inside the true gap may be missed. The edges' error also passes into the formation energies of charged states, and of those with a shallow or localised carrier."]}, "run_times": {"this_property": ["Our DFT code, r²SCAN single point (72 atoms, 4 k-points): 59 s on 4 vCPUs (Intel Xeon).", "Our DFT code, r²SCAN single point (72 atoms, 3×3×3 k-mesh): 55 s on 16 vCPUs (Intel Xeon).", "Our DFT code, r²SCAN single point with band energies, 4 runs (72 atoms): from 40 s (4 k-points, bands at 7 k-points) to 63 s (4 k-points, bands at 6 k-points) on 16 vCPUs (Intel Xeon), summing to 3.5 min.", "Our DFT code, HSE06 single point with band energies (72 atoms, 4 k-points, bands at 1 k-point): 46 min on 32 vCPUs (Intel Xeon).", "Our DFT code, r²SCAN DFPT Γ-point phonons, permittivity and Born charges with their ground state (72 atoms, 2×2×2 k-mesh, 4×4×4 k-mesh for the field's response in a reduced basis): 2.3 h on 32 vCPUs (Intel Xeon).", "pydefect, finite-size charge corrections, 11 runs: 2 to 4 s each on 4 vCPUs (Intel Xeon), summing to 35 s.", "Its runs, timed or not, include those on the perfect crystal, and any on an element, but not those behind its hull of competing phases."]}}